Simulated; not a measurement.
{"formula": "TlMoO2F3", "space_group": "Imma", "property": "effective masses", "method": {"name": "r²SCAN+rVV10 without spin–orbit coupling or phonons, as the bare bands' conductivity masses, averaged over each edge's carriers at 300 K", "program": "The DFT code and BoltzTraP2 26.3.1"}, "notes": ["A carrier's mass is the harmonic mean over directions.", "The distance to the next band is the least at one k-point, among the states within 0.1 eV of the edge.", "Spin–orbit coupling on its heavy atoms can change the masses markedly.", "Coordinates of k are in the reciprocal axes of the conventional cell.", "The remaining notes are on the crystal's structure and ground state.", "In a wide-gap oxide of Ti, V, Nb, Ta, Mo or W, the gap in r²SCAN+rVV10 is typically 0 to 15% below the measured edge of absorption, by our tests."], "caution": "Some of these results are doubtful; see the notes after them.", "values": {"electron_mass_mₑ": 3.2, "electron_masses_by_direction_mₑ": {"along a": 2.8, "along c": 3.0, "along b": 4.1}, "electron_density_of_states_mass_mₑ": 3.3, "effective_density_of_conduction_states_at_300_K_per_cm3": 1.5e+20, "conduction_bottom_at": "Γ", "distance_to_the_next_conduction_band_eV": 0.31, "hole_mass_mₑ": 2.3, "hole_masses_by_direction_mₑ": {"along a": 1.4, "along b": 3.2, "along c": 3.6}, "hole_density_of_states_mass_mₑ": 3.6, "effective_density_of_valence_states_at_300_K_per_cm3": 1.7e+20, "valence_top_at": "near k = (0.38, 0, 0)", "distance_to_the_next_valence_band_eV": 0.25}, "structure": {"cell": {"a": 5.433, "b": 6.292, "c": 13.089}, "sites": [["Tl", "4e", 0, 0.25, 0.6342], ["Mo", "4e", 0, 0.25, 0.1238], ["O", "8i", 0.2557, 0.25, 0.4572], ["F", "4c", 0.25, 0.25, 0.25], ["F", "8h", 0, 0.0444, 0.8425]], "relaxed_in": "r²SCAN+rVV10", "starting_structure": "a calculated one from the Open Quantum Materials Database"}, "ground_state": {"method": "r²SCAN+rVV10", "program": "dft", "energy_above_hull_meV_per_atom": 0, "magnetic_order": "none"}, "notes_on_the_results": {"on_the_method": {"known_error": "We have no test on bands as narrow as its electrons', whose masses depend strongly on the functional, and whose real carriers often hop as small polarons, while in our tests the holes' masses of nine semiconductors were 13% off HSE06's."}}, "run_times": {"this_property": ["r²SCAN+rVV10 single point with band energies, 5 runs (14 atoms, 48 k-points): from 4 s (bands at 48 k-points) to 20 s (bands at 320 k-points) on 16 vCPUs (AMD EPYC), summing to 59 s.", "r²SCAN+rVV10 single point with band energies (14 atoms, 48 k-points, bands at 1 k-point): 11 s on 4 vCPUs (Intel Xeon).", "BoltzTraP2, band interpolation and Boltzmann transport (14 atoms, 6 bands, 473 irreducible k-points): 7 s on 4 vCPUs (AMD EPYC).", "Together these used 17 vCPU-minutes."]}}